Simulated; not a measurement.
{"formula": "C14H8Br2S2", "space_group": "C2/c", "property": "refractive index and optical absorption", "method": {"name": "r²SCAN+rVV10 by independent particles, moved to HSE06's gap, without excitons, local fields, phonons or spin–orbit coupling", "program": "dft", "known_error": "In our tests on three crystals of molecules or rare-gas atoms the refractive index was 6 to 9% too high, partly because their relaxed cells are denser than the measured ones."}, "notes": ["Local fields, which are strong in a molecule or a molecular ion, would lower the index most along its bonds, and can halve the birefringence.", "The onsets rest on HSE06's gap, which is too narrow in such crystals, and leave out excitons, which lower a real edge and so take back much of that error, or reverse it. In our two tests, that gap lay 0.3 and 0.4 eV above the measured edge of absorption.", "Coordinates of k are in the reciprocal axes of the conventional cell.", "The remaining notes are on the crystal's structure and ground state.", "In a crystal of molecules, the gap in r²SCAN+rVV10 was typically 35 to 45% narrower than by G₀W₀ in our tests."], "values": {"refractive_index_at_long_wavelengths": 1.96, "electronic_permittivity": 3.83, "refractive_index_at_589_nm": 2.02, "refractive_index_at_589_nm_by_polarisation": {"along b": 1.78, "at 35° from c": 2.06, "at 48° from a": 2.21}, "birefringence_at_long_wavelengths": 0.372, "birefringence_at_589_nm": 0.427, "abbe_number": 19, "onset_of_direct_absorption_at_1_per_μm_eV": 3.81, "onset_above_band_gap_eV": 0.07, "onset_of_direct_absorption_at_10_per_μm_eV": 4.38, "direct_absorption_at_589_nm_per_μm": 0, "efficiency_of_an_ideal_solar_cell_0.5_μm_thick_by_direct_absorption_percent": 0.2}, "structure": {"cell": {"a": 21.833, "b": 4.06, "c": 14.368, "beta": 103.54}, "sites": [["C", "8f", 0.0321, 0.1118, 0.2873], ["C", "8f", 0.0585, 0.1829, 0.6537], ["C", "8f", 0.0802, 0.0679, 0.7475], ["C", "8f", 0.0974, 0.3574, 0.6072], ["C", "8f", 0.1425, 0.1294, 0.7932], ["C", "8f", 0.1594, 0.416, 0.6555], ["C", "8f", 0.1824, 0.3039, 0.7487], ["H", "8f", 0.0477, 0.3625, 0.3077], ["H", "8f", 0.0797, 0.4471, 0.5349], ["H", "8f", 0.19, 0.4473, 0.12], ["H", "8f", 0.2304, 0.3557, 0.7865], ["S", "8f", 0.0197, 0.0798, 0.8985], ["Br", "8f", 0.1748, 0.0305, 0.4197]], "relaxed_in": "r²SCAN+rVV10", "starting_structure": "a measured one from the Crystallography Open Database"}, "ground_state": {"method": "r²SCAN+rVV10", "program": "dft", "energy_above_hull_meV_per_atom": 179, "magnetic_order": "none"}, "notes_on_the_results": {"notes": ["Every transition is moved up by 0.79 eV, which makes the least direct gap 3.79 eV, as in HSE06. The band gap in HSE06 is 3.74 eV, and without phonons nothing is absorbed between the two.", "The transition across r²SCAN+rVV10's least direct gap, at the zone-boundary point k = (1, 0, 0), is weak: its Kane energy 2|p|²/m is 0.51 eV, as a mean over polarisations. The first transition at that point whose mean Kane energy is 1 eV or more lies 0.87 eV higher.", "Some polarisation reaches 1 per μm at 3.79 eV, and at 4.26 eV all of them do, a spread of 0.47 eV. The first polarisation lies at 18° from c and the last at 29° from a, 87° apart.", "Up to 11 eV, the mean ε₂, smoothed by 0.1 eV, has peaks of 4.5 at 4.7 eV, 4.6 at 5.4 eV, 3.2 at 6.3 eV and 2.8 at 8.6 eV."]}, "run_times": {"this_property": ["HSE06 single point with band energies (52 atoms, 20 k-points, bands at 3 k-points): 47 s on 32 vCPUs (Intel Xeon).", "r²SCAN+rVV10 single point with independent-particle optics (52 atoms, 40 k-points, 20-point k-mesh for the optics, 230 bands, k·p interpolation between the k-points): 69 s on 16 vCPUs (Intel Xeon).", "r²SCAN+rVV10 single point with independent-particle optics (52 atoms, 40 k-points, 1 k-point for the optics, 77 empty bands): 43 s on 16 vCPUs (Intel Xeon).", "Together these used 55 vCPU-minutes."]}}